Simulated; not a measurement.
{"step": "Ni(EtCp)* + H* → Ni* + EtCpH*", "abbreviations": {"EtCpH": "1-ethylcyclopentadiene, C7H10", "EtCp": "ethylcyclopentadienyl, C7H9"}, "face": "NiAl(110)", "about": "Part of a network of reactions for the thermal atomic layer deposition of NiAl on itself. The slab was cut from the crystal at rev-vdW-DF2's lattice (a = 2.881 Å), and is 6.2 Å thick, with its lowest 50% of atoms held and Al and Ni outermost. In rev-vdW-DF2 it had the lowest surface energy of 8 endings of 5 low-index faces that aren't polar, each in its smallest cell, at chemical potentials midway between those of the film's equilibria with its two neighbouring solids. In rev-vdW-DF2's tests of this slab with Cl, CO and an adatom, a finer k-mesh than the energies' moved an energy of adsorption by up to 0.02 eV (1.2%), a wider cell (where the site was the same) by 0.01 eV (1.1%), and more held layers by 0.04 eV (2.9%), where the percentages are of those energies' mean size.", "method": "Plane-wave PAW DFT in our DFT code. rev-vdW-DF2 made the structures and vibrations, from starts that learned potentials proposed, and r²SCAN+rVV10, optB88-vdW and RPBE are single points on those structures. optB88-vdW is close kin to rev-vdW-DF2, so their agreement shows little, and RPBE has no dispersion, so it binds large fragments too weakly. A star marks what is adsorbed. Each fragment is alone in its cell on a clean face, where a film that grows is crowded and rough. Energies are electronic, with no zero-point energy unless they say so. The slab is Al32Ni32, with its lowest 32 atoms held, in a cell of 0.94 nm² by 25 Å, with a dipole correction. Its k-mesh is 2×2 shifted for structures and 3×3 for energies, which are extrapolated from a Gaussian smearing of 0.2 eV. Each energy had a search for lower electronic states. rev-vdW-DF2's also tested for a magnet, and the other methods have spin only where it found one. Wavenumbers are with the slab held still, so by the reduced mass the stretch of a bond to one of its atoms is too low, by up to about half where that atom is much the lighter. Reactants and products are each at their lowest found, and apart, from runs that aren't among those timed here. Atoms count as bonded within 1.22 times the sum of their covalent radii plus 0.1 Å, and hollows of different stacking aren't told apart.", "search": "The learned potential PET-MAD began 64 scans, and refined the lowest. Another learned potential climbed from 32 copies of the lowest tops. DFT tried 1 of the lowest paths, and a lower one may exist. Moves between sites and conformers are taken to be faster than the step. One calculator jumped between all these structures, which is the likely cause of any warning on its trajectory's energy.", "known_errors": ["Against 15 barriers of small molecules on Ru, Rh, Ir and NiAl, derived from measurements (three are those of functionals that match molecular beams, one of them RPBE), the mean absolute error was 0.41 eV (46% of the mean size) in rev-vdW-DF2, 0.50 (55%) in r²SCAN+rVV10, 0.35 (39%) in optB88-vdW and 0.16 (18%) in RPBE. On average rev-vdW-DF2 put the 7 from the gas 0.56 eV (77%) too low, the 5 splittings on the surface 0.29 eV (31%) too low and the 3 recombinations 0.28 eV (22%) too high. In rev-vdW-DF2, 29 differences between them of over 0.2 eV (0.87 on average) were 58% off, and 86% had the right sign. So rev-vdW-DF2 missed our pass mark (0.2 eV and 25%, with differences under 50% off and 85% right in sign). RPBE met it. Trends between faces are barely tested. No measured case had a halogen, a precursor or a large ligand, or was on Mo or a silicide.", "In all 26 whole reactions that were checked against tabulated enthalpies (of metal halides, carbonyls and RuO₄), all four methods put the way from the gaseous precursor to the film too far uphill, by a mean 1.6 to 1.9 eV a molecule (47% to 57% of the mean size). Their spread doesn't show this error, and how it's shared among the steps is unknown.", "A random 162 steps were searched again on PET-MAD alone, about three times as hard and from another seed. In rev-vdW-DF2 its top was over 0.1 eV lower (about 14% of a typical barrier) in 24, and that much higher in 11. Only 10 of the lower ones were converged saddles that lead to the products, and those were at most 0.5 eV lower.", "As a test of the program alone, VASP made r²SCAN+rVV10 single points on the same structures for 1099 steps of smaller fragments without spin. Its barriers differed from our DFT code's by a mean 0.004 eV (0.6% of their mean size), and by at most 0.03."], "outcome": "On the lowest proposed path DFT couldn't converge this step's saddle, so the barrier is only an estimate, which may be too high or too low. The top is no stationary point: DFT relaxed it with its reacting coordinates held where PET-MAD's path was highest, and with springs on any other bond within the adsorbate that was about to part. ", "reaction_energy_eV": {"rev-vdW-DF2": 1.66, "r²SCAN+rVV10": 1.99, "optB88-vdW": 1.6, "RPBE": 1.71, "range": "0.39 eV, 22% of their mean size (0.39 eV without RPBE)", "signs": "agree"}, "in_rev-vdW-DF2": {"apart": {"Ni(EtCp)*": "Ni to 2 Al and 2 Ni", "H*": "H to 1 Al and 2 Ni", "Ni*": "Ni to 2 Al and 2 Ni", "EtCpH*": "C to 1 Ni (×2)"}, "at_the_top": {"bonds_to_the_slab_Å": {"Ni1–Ni(s)": [2.25, 2.31], "Ni1–Al(s)": [2.4, 2.49], "C12–Ni(s)": [2.08], "C14–Ni(s)": [2.06]}, "own_bonds_Å": {"C2–C6": 1.53, "C6–C9": 1.49, "C9–C10": 1.51, "C10–C12": 1.54, "C12–C14": 1.5, "C9–C16": 1.36, "C14–C16": 1.48}, "bader_charge_e": -0.98, "bader_charges_e": {"Ni1": -0.61, "C2": 0.02, "C6": 0.05, "C9": -0.05, "C10": 0.02, "C12": -0.14, "C14": -0.17, "C16": -0.15}, "work_function_eV": {"clean": 4.89, "with_it": 3.89}, "d_band_centre_of_the_bonded_atoms_when_clean_eV": -1.53, "largest_move_of_a_slab_atom_Å": 0.45, "wavenumbers_cm-1": "26 49 56 86 119 123 170 176 195 210 243 270 344 391 406 505 604 702 729 780 823 844 889 895 941 967 983 1010 1043 1052 1096 1117 1198 1210 1231 1241 1279 1346 1362 1392 1395 1442 1452 1560 2766 2834 2851 2919 2927 2957 2987 2988 3010 3081"}}, "run_times": ["a search for a fragment's poses with the learned potential PET-MAD (81 atoms): 725 s on 16 vCPUs (AMD EPYC).", "a search for a step's saddles with the learned potential PET-MAD (82 atoms): 3,084 s on 16 vCPUs (AMD EPYC).", "rev-vdW-DF2 search for a saddle and its ends in our DFT code, with the learned potential PET-MAD choosing the steps (82 atoms): 612 s on 16 vCPUs (AMD EPYC).", "rev-vdW-DF2 relaxation of a slab in our DFT code (64 atoms): 23 s on 16 vCPUs (AMD EPYC).", "rev-vdW-DF2 single point on a slab in our DFT code, with a search for lower electronic states, 3 runs (64 to 82 atoms): 12 to 246 s each on 16 vCPUs (AMD EPYC).", "r²SCAN+rVV10 single point on a slab in our DFT code, with a search for lower electronic states, 2 runs (64 to 82 atoms): 68 to 108 s each on 16 vCPUs (AMD EPYC).", "optB88-vdW single point on a slab in our DFT code, with a search for lower electronic states, 2 runs (64 to 82 atoms): 25 to 37 s each on 16 vCPUs (AMD EPYC).", "RPBE single point on a slab in our DFT code, with a search for lower electronic states, 2 runs (64 to 82 atoms): 17 to 50 s each on 16 vCPUs (AMD EPYC).", "searches for saddles and their ends with a learned potential, and not DFT (82 atoms): 29 s on one shared H100.", "rev-vdW-DF2 force constants of an adsorbate by finite differences in our DFT code, 3 runs (82 atoms): 304 to 434 s each on 16 vCPUs (AMD EPYC)."]}